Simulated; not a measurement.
{"formula": "TeO2", "space_group": "P4_12_12", "property": "a dopant's or impurity's charge states, levels and formation energy", "of": {"defect": "Ba on Te's site"}, "series": ["Guests on Te's site in TeO2 (P4_12_12)", "Ba on Te's site in different crystals"], "results": {"r²SCAN": {"method": {"name": "r²SCAN supercell at one k-point, searched from several starting structures in PBEsol, corrected for its size, and set against HSE06's band edges, with the energies of the states that are stable or nearly so from a larger supercell of 96 atoms", "program": "VASP 6.6.1 for the supercells and the alignment of the band edges, and our DFT code for the host's permittivities, gap in HSE06 and competing phases, with our own scripts for the search, the relaxations and the size correction", "known_error": "As it's run here, against 16 measured levels of s and p elements on a site (12 in Si or Ge), this method was 0.09 eV off on average, or 7% of the gap (34% at worst), where guessing mid-gap is 31% off. That passed our mark. It gave no value for 2 more. The tests of the method as it's run here weren't blind: the calculation, and our rules for which values count, were refined after results on those cases had been seen, though nothing was fitted to them. Formation energies were checked only for 8 interstitial 3d metals in Si, and were 0.43 eV (16%) from measured ones on average, and mostly too low.", "formation_energies": "They are VASP's, all lowered by 0.01 eV, which is our DFT code's difference from it on single points at a charge of −2, each with its own elements. That is because VASP's PAW files here are lighter."}, "values": {"host_band_gap_in_HSE06_eV": 4.17, "stable_charges": [0, -2], "further_charges_may_be_stable": true, "transition_levels": [{"charges": "0/-2", "above_valence_band_eV": 1.38, "below_conduction_band_eV": 2.79}], "formation_energy_with_fermi_level_at_valence_band_top_eV": {"0": 2.84, "-1": 4.43, "-2": 5.59}, "formation_energy_with_fermi_level_in_mid_gap_eV": 1.43, "growth_for_these_energies": {"favours_the_defect": "most", "chemical_potentials_from_elements_at_0_K_eV": {"Ba": -6.57, "Te": -0.97}, "in_equilibrium_with": ["solid BaTe₂O₆ from the Materials Project"]}, "capture_of_a_carrier": {"charge_before": 0, "captures": "electron", "zero_phonon_line_eV": 2.58, "relaxation_energy_eV": 1.38, "mean_phonon_energy_meV": 60, "huang_rhys_factor": 22.9, "classical_barrier_to_nonradiative_capture_eV": 0.26, "emission_peak_if_radiative_eV": 1.2, "emission_width_at_300_K_eV": 0.75}}, "bader_charges": {"method": "Bader's partition of r²SCAN's density in our DFT code, on VASP's structures and spins, in units of e. They are usually much smaller than formal charges.", "by_the_cell's_charge": {"0": {"guest": 1.65, "atom_that_it_replaces": 2.48, "nearest_neighbours": [{"element": "O", "count": 8, "mean_charge": -1.23, "in_the_perfect_crystal": -1.24}]}, "−2": {"guest": 1.62, "atom_that_it_replaces": 2.48, "nearest_neighbours": [{"element": "O", "count": 8, "mean_charge": -1.26, "in_the_perfect_crystal": -1.24}]}}}, "second_code": {"method": "Our DFT code repeated the stable states in r²SCAN as single points on VASP's structures and spins, with its own PAW files and its own energies of the elements. It then searched each for a lower electronic state, with the spin free and the atoms held. The structures, the band edges, any change in a larger supercell and any hydrogen-like estimate are taken from the first calculation, so those aren't checked.", "levels_above_valence_band": {"(0/−2)": {"VASP_eV": 1.38, "dft_eV": 1.39, "difference_as_percent_of_the_gap": 0.2}}, "formation_energy_from_the_elements_in_mid_gap": {"VASP_eV": -4.16, "dft_eV": -4.17, "difference_as_percent": -0.2}, "search_by_charge": {"0": "It found no state more than 0.05 eV lower.", "−2": "It found no state more than 0.05 eV lower."}}, "g0w0": {"method": "Our DFT code ran G₀W₀ from r²SCAN, without spin–orbit coupling, on the host's own cell, with a k-mesh of 3×3×2, and on the defect's closed shells, with the supercell's 48 sites and one k-point. A closed shell's quasiparticle gives the level with the atoms held, and our own code corrects that for the cell's size, taking its charge as a point. VASP's energy of the relaxation that follows is added where an electron leaves, and subtracted where one arrives. A level that takes several electrons at once is the mean of its steps. These levels weren't converged in the cell's size or checked against measurements, and a d or f level can depend strongly on the functional from which G₀W₀ starts.", "host's_gap_eV": 4.62, "levels": {"(0/−2)": {"r²SCAN's_level_as_percent_of_HSE06's_gap": 33, "G₀W₀'s_level_above_its_valence_band_eV": 1.5, "as_percent_of_its_gap": 32, "steps": [{"from_charge": 0, "to_charge": -1, "G₀W₀'s_level_with_the_atoms_held_eV": 3.74, "r²SCAN's_relaxation_energy_in_the_first_supercell_eV": 1.42, "change_in_a_larger_supercell_eV": -0.32}, {"from_charge": -2, "to_charge": -1, "G₀W₀'s_level_with_the_atoms_held_eV": 0.58, "r²SCAN's_relaxation_energy_in_the_first_supercell_eV": 0.5, "change_in_a_larger_supercell_eV": -0.08}]}}}}, "HSE06": {"method": {"name": "HSE06 supercell at one k-point, with the atoms relaxed from where r²SCAN left them after a search in PBEsol, and corrected for its size, with r²SCAN's changes of energy in a larger supercell of 96 atoms", "program": "Our DFT code, after the semilocal runs in VASP 6.6.1, with our own scripts for the search, the relaxations and the size correction", "known_error": "As it's run here, against 18 measured levels of s and p elements on a site (13 in Si or Ge), this method was 0.08 eV off on average, or 9% of the gap (36% at worst), and mostly too high, where guessing mid-gap is 32% off. That passed our mark. The tests of the method as it's run here weren't blind: the calculation, and our rules for which values count, were refined after results on those cases had been seen, though nothing was fitted to them."}, "values": {"host_band_gap_eV": 4.2, "stable_charges": [0, -2], "further_charges_may_be_stable": true, "transition_levels": [{"charges": "0/-2", "above_valence_band_eV": 1.3, "below_conduction_band_eV": 2.89}]}}, "DD-RSH-CAM": {"method": {"name": "DD-RSH-CAM supercell at one k-point, with the atoms relaxed from where r²SCAN left them after a search in PBEsol, and corrected for its size, with r²SCAN's changes of energy in a larger supercell of 96 atoms", "program": "Our DFT code, after the semilocal runs in VASP 6.6.1, with our own scripts for the search, the relaxations and the size correction", "known_error": "As it's run here, against 16 measured levels of s and p elements on a site (13 in Si or Ge), this method was 0.10 eV off on average, or 10% of the gap (42% at worst), and mostly too high, where guessing mid-gap is 31% off. That passed our mark. It gave no value for 2 more. The tests of the method as it's run here weren't blind: the calculation, and our rules for which values count, were refined after results on those cases had been seen, though nothing was fitted to them."}, "values": {"host_band_gap_eV": 4.97, "stable_charges": [0, -2], "further_charges_may_be_stable": true, "transition_levels": [{"charges": "0/-2", "above_valence_band_eV": 1.78, "below_conduction_band_eV": 3.19}]}}}, "formation_energy_from_the_elements_in_mid_gap": {"about": "The guest comes from its element at 0 K, and any atom that it replaces returns to its own, so no compound limits their chemical potentials. The Fermi level is in the middle of HSE06's gap, and each method has its own lowest charge there. The elements have r²SCAN's structures and magnetic orders in each method, but for weak moments and moves worth under 0.05 eV, and any change that r²SCAN found in a larger supercell is added in each. Unless it's noted otherwise, the r²SCAN and rev-vdW-DF2 values are VASP's, shifted by our DFT code's difference from it on single points in r²SCAN. The HSE06 value comes from the same code and supercells as its levels, with no dispersion forces. The rev-vdW-DF2 value comes from single points in VASP on r²SCAN's structures and spins, at each charge within 0.5 eV of the lowest in r²SCAN. HSE06's and rev-vdW-DF2's formation energies haven't been checked against measurements.", "r²SCAN": {"program": "VASP, shifted towards our DFT code", "charge": -2, "energy_eV": -4.17}, "HSE06": {"program": "our DFT code", "charge": -2, "energy_eV": -4.18, "by_charge_with_fermi_level_at_valence_band_top_eV": {"0": -2.59, "−2": 0.02}}, "rev-vdW-DF2": {"program": "VASP, shifted towards our DFT code", "charge": -2, "energy_eV": -4.11}, "agreement": {"on_the_sign": "they agree", "spread_eV": 0.07, "spread_as_percent_of_the_mean_size": 2}}, "explaining_quantities": {"about": "These are for the first supercell, and the charges that came out stable, except those whose energy is only an estimate. Each functional relaxes from the last one's structure, and stops once it's predicted to gain under 8 meV more (16 in r²SCAN, after its first step), so distances may be a few hundredths of an Å off its own minimum, or still the last one's. One k-point can split bonds that should be equal, by as much as 6% for a soft centre in a narrow gap, and so a splitting of that size doesn't show a real distortion. A guest's move off its site may be false too. Orbitals are Kohn–Sham ones at the supercell's one k-point, which misses the band edges, and count from that functional's own valence-band top with no correction for the cell's charge, so they aren't transition levels. The nearest atoms needn't all be bonded.", "host_band_edges_on_r²SCAN's_structure_with_the_mean_potentials_aligned": {"r²SCAN": {"valence_band_top_eV": 0.0, "conduction_band_bottom_eV": 3.41}, "HSE06": {"valence_band_top_eV": -0.56, "conduction_band_bottom_eV": 3.61}}, "host_static_permittivity_in_r²SCAN_principal_values": [19.5, 19.5, 24.2], "r²SCAN": {"moments_and_shares": "within VASP's atomic spheres", "nearest_atoms_of_the_replaced_atom_Å": {"O": [1.88, 1.88, 2.12, 2.12]}, "by_charge": {"0": {"nearest_atoms_Å": {"O": [2.52, 2.55, 2.64, 2.73, 2.75, 2.91, 2.94, 2.96]}, "guest_off_its_site_Å": 0.66, "largest_move_of_a_host_atom_Å": 1.23, "the_cell's_moment_μB": 0, "highest_filled_orbital": {"eV": 0.16, "percent_on_the_guest": 0}, "lowest_empty_orbital": {"eV": 2.36, "percent_on_the_guest": 0}}, "-2": {"nearest_atoms_Å": {"O": [2.56, 2.56, 2.56, 2.57, 2.78, 2.79, 2.89, 2.9]}, "guest_off_its_site_Å": 0.63, "largest_move_of_a_host_atom_Å": 0.4, "the_cell's_moment_μB": 0, "highest_filled_orbital": {"eV": 0.24, "percent_on_the_guest": 0}, "lowest_empty_orbital": {"eV": 3.41, "percent_on_the_guest": 0}}}}, "HSE06": {"moments_and_shares": "Hirshfeld's and Voronoi's, in our DFT code", "nearest_atoms_of_the_replaced_atom_Å": {"O": [1.87, 1.87, 2.11, 2.11]}, "by_charge": {"0": {"nearest_atoms_Å": {"O": [2.53, 2.61, 2.72, 2.76, 2.9, 2.93, 3.0]}, "guest_off_its_site_Å": 0.65, "largest_move_of_a_host_atom_Å": 1.23, "the_cell's_moment_μB": 0, "highest_filled_orbital": {"eV": 0.07, "percent_on_the_guest": 0}, "lowest_empty_orbital": {"eV": 3.44, "percent_on_the_guest": 0}}, "-2": {"nearest_atoms_Å": {"O": [2.54, 2.54, 2.54, 2.55, 2.77, 2.78, 2.9, 2.9]}, "guest_off_its_site_Å": 0.64, "largest_move_of_a_host_atom_Å": 0.37, "the_cell's_moment_μB": 0, "highest_filled_orbital": {"eV": 0.1, "percent_on_the_guest": 0}, "lowest_empty_orbital": {"eV": 4.21, "percent_on_the_guest": 0}}}}, "DD-RSH-CAM": {"moments_and_shares": "Hirshfeld's and Voronoi's, in our DFT code", "nearest_atoms_of_the_replaced_atom_Å": {"O": [1.85, 1.85, 2.09, 2.09]}, "by_charge": {"0": {"nearest_atoms_Å": {"O": [2.53, 2.6, 2.74, 2.78, 2.9, 2.92, 3.0]}, "guest_off_its_site_Å": 0.67, "largest_move_of_a_host_atom_Å": 1.25, "the_cell's_moment_μB": 0, "highest_filled_orbital": {"eV": 0.01, "percent_on_the_guest": 0}, "lowest_empty_orbital": {"eV": 4.46, "percent_on_the_guest": 1}}, "-2": {"nearest_atoms_Å": {"O": [2.52, 2.53, 2.55, 2.56, 2.78, 2.79, 2.89, 2.9]}, "guest_off_its_site_Å": 0.67, "largest_move_of_a_host_atom_Å": 0.37, "the_cell's_moment_μB": 0, "highest_filled_orbital": {"eV": 0.0, "percent_on_the_guest": 0}, "lowest_empty_orbital": {"eV": 4.99, "percent_on_the_guest": 0}}}}}, "structure": {"host": {"relaxed_in": "r²SCAN", "relaxed_by": "our DFT code", "cell": {"a": 4.844, "c": 7.703}, "sites": [["Te", "4a", 0.0299, 0.0299, 0], ["O", "8b", 0.1388, 0.2619, 0.1841]], "starting_structure": "a measured one from the Crystallography Open Database"}, "defect_in_r²SCAN": {"supercell_vectors_Å": [[-9.689, 0.0, 0.0], [0.0, -9.689, 0.0], [-4.844, -4.844, 7.703]], "the_16_nearest_atoms_from_the_guest_by_charge_Å": {"0": [["O", 2.27, -0.98, 0.5], ["O", -1.0, 2.32, -0.33], ["O", 0.94, 1.44, 2.0], ["O", -0.96, -0.36, 2.53], ["O", -0.5, -1.15, -2.44], ["O", 1.17, 0.95, -2.49], ["O", -2.77, -0.76, 0.63], ["O", -0.89, -2.79, -0.48], ["Te", -2.29, -1.97, 2.01], ["Te", 0.05, 0.11, -3.67], ["Te", -2.15, -2.4, -1.84], ["O", -3.29, 1.08, -1.34], ["O", 1.01, -3.28, 1.47], ["O", -1.38, 1.44, -3.2], ["Te", -1.97, 2.69, -1.84], ["Te", 2.65, -2.0, 1.98]], "-2": [["O", 0.97, 1.54, 1.8], ["O", 1.51, 0.99, -1.82], ["O", 2.31, -1.01, 0.45], ["O", -1.04, 2.31, -0.45], ["O", -0.99, -0.45, 2.56], ["O", -0.43, -1.01, -2.56], ["O", -2.72, -0.78, 0.59], ["O", -0.81, -2.73, -0.58], ["Te", -2.28, -2.01, 1.95], ["Te", -2.01, -2.28, -1.97], ["O", 1.03, -3.29, 1.38], ["O", -3.3, 1.02, -1.41], ["O", -1.45, 1.48, -3.26], ["O", 1.5, -1.46, 3.26], ["Te", 2.7, -2.04, 1.91], ["Te", -2.04, 2.69, -1.94]]}}}, "notes": {"on all the methods": ["Charges from 0 to −2 were calculated, in a supercell of 48 atoms whose images lie 9.7 Å apart. There, at one mean-value k-point, away from Γ, VASP relaxed 31 defect structures with PBEsol, and then, with r²SCAN, the best at each charge that the defect held. A relaxation stops, often at its first step in the second functional, once it is predicted to gain under 4 meV more in the first or 8 meV in the second (16 after its first step), and that gain is counted. One that runs out of steps may have up to 50 meV left. The size correction (after Kumagai and Oba) uses a static permittivity of 19 to 24 by axis. Of the structures in PBEsol, 20 began from random distortions, at charges of 0, −1 and −2. Where PBEsol left other forms near the best there, the lowest few were relaxed in r²SCAN too. That stage found no clearly lower state that is counted.", "No run was made at a positive charge, since the search stops where PBEsol shows no level of the defect's own for more holes, so such a state isn't ruled out.", "This Ba has no valence electron left to give once the defect's charge is −2, so at 0 the further holes are on the host's atoms.", "Only the nearest neighbours are listed, so longer bonds may be left out.", "Every value leaves out spin–orbit coupling, which in r²SCAN narrows the host's gap by 0.09 eV (3%).", "The host was relaxed with its symmetry kept. On a coarser k-mesh that both codes took, VASP's gap with the supercell's PAW files differs from our DFT code's in HSE06 by +0.014 eV (+0.3%), and in DD-RSH-CAM by −0.061 eV (−1.2%). The conduction-band bottom is set by our DFT code's gap, so depths below it from VASP's cells would change by as much against VASP's own.", "DD-RSH-CAM's share of exact exchange comes from the electronic permittivity in r²SCAN, and wasn't made self-consistent. Fitted to the screening in the random-phase approximation on r²SCAN's bands, its inverse range is 1.34 Å⁻¹.", "The search can still miss a lower structure. In 91 settled defects of a random sample, twelve further random starting structures at each charge that they held lowered the least energy at some Fermi level by over 0.1 eV in 11, in r²SCAN's first supercell. The median of those falls was 0.4 eV (17% of the gap), and the largest 1.9 eV. Counting unstable charges too, 27 of 424 states fell by over 0.1 eV. This record's values include no such further random structures.", "To scale any error here, 0.1 eV is 2.4% of this crystal's gap in HSE06. The tests and other runs of ours that the methods' notes cite mostly used earlier builds of the programs."], "on r²SCAN": ["Aligned by the mean electrostatic potential, HSE06's valence-band top lies 0.56 eV below r²SCAN's, and its conduction-band bottom 0.20 eV above r²SCAN's, whose gap is 3.41 eV with the supercell's settings. Unless it is said below, a deep level stays put while those edges move, so its depth changes by that edge's shift.", "With r²SCAN, VASP also relaxed the states that are stable or nearly so in a larger supercell, of 96 atoms whose images lie 12.4 Å apart, and corrected them likewise. That changed their energies by +0.22 eV at 0, −0.10 eV at −1, −0.08 eV at −1 with the hole trapped and −0.18 eV at −2. The results include those changes, while the structures are the first cell's. Any other charge takes the change of the nearest one that was repeated without a trapped carrier. Counting from the valence-band top, the first cell alone gave (0/−2) at 1.57 eV. A still larger cell might move (0/−2) and the formation energy by up to as much again, either way.", "The level (0/−2) takes more than one electron at once (negative U), and there the charge −1 lies 0.21 eV higher.", "At a charge of −2, it has 8 O at 2.56 to 2.90 Å, where Te had 6 O at 1.88 to 2.93 Å, and lies 0.6 Å off the site. At a charge of 0, it has 8 O at 2.52 to 2.96 Å, where Te had 6 O at 1.88 to 2.93 Å, and lies 0.7 Å off the site, and one O atom has moved 1.2 Å away from the defect's site.", "At a charge of 0 the defect can capture an electron from the conduction-band bottom, which frees 2.58 eV. The atoms then move, by 4.7 amu^½ Å in mass-weighted distance, and give 1.38 eV to phonons, so the emission peaks at 1.20 eV. That relaxation includes its change of −0.04 eV from the first supercell to the larger one in r²SCAN, since that cell changed the two charges' energies unequally. Of the first supercell's 1.42 eV, 0.25 eV is the correction for the cell's size, mostly for the ions' polarisation beyond it. The motion and its forces are only those within the cell. By the forces that set off that motion, the phonons' mean energy is 60 meV, and so the Huang–Rhys factor is 23. That makes the band 0.68 eV wide at half its height in the cold, and 0.75 eV at 300 K. The two states' parabolas cross 0.26 eV up, which is the classical barrier to capture without light. Any error in HSE06's gap passes into these energies. This capture is at the level (0/−1), 1.59 eV above the valence-band top and 2.58 eV below the conduction-band bottom. That isn't among the levels above, since the state at a charge of −1 misses being stable by 0.21 eV where it comes nearest. In that state, with one unpaired electron and 73% of the atoms' spin on two O and one Te, it has 8 O at 2.54 to 2.94 Å, where Te had 5 O at 1.88 to 2.93 Å, and lies 0.6 Å off the site, and one O atom has moved 0.8 Å away from the defect's site. Stiff modes rule the phonons' mean energy, so the Huang–Rhys factor is a lower bound. The electron is taken from its band's edge, though by this method it first traps itself in this crystal, by 0.48 eV, which would lower the zero-phonon line by as much. In our tests of an earlier version of this method in GaN, emission peaks were 0.15 to 0.9 eV too low, or 4 to 26% of its gap.", "O₂ is taken as no richer than at 1000 K and 1 bar, and all else is at 0 K. With the Fermi level less than 1.37 eV below the conduction-band bottom its energy is below zero, so it would form until it had pushed the Fermi level back.", "HSE06 often makes so wide a gap too narrow, by a few tenths of an eV or, in the widest, by over 2 eV, so levels may lie further from one edge or both than is given, and one just inside the true gap may be missed. The edges' error also passes into the formation energies of charged states, and of those with a shallow or localised carrier.", "The chemical potentials rest on energies at 0 K in r²SCAN, by our DFT code, of the elements, the host and any competing phases, each relaxed within its symmetry and searched for lower magnetic states in small cells. Those phases were picked from lists of known and predicted crystals by earlier calculations and learned potentials' estimates, so one may have been missed. Unmeasured cells that seem to be only the host with a little of the guest weren't counted.", "The formation energy depends only on the difference between the two chemical potentials, and other pairs may give the same.", "Between the charges 0 and −2 this Ba's Bader charge changes by only 0.03 e, so the carriers that make that difference probably lie mostly on the host's atoms."], "on HSE06": ["Our DFT code then relaxed the perfect cell and four of the defect's structures in HSE06, on the same lattice. The perfect cell's atoms moved by up to 0.02 Å, which gained 0.09 eV, and the defect's structures were given the same moves beforehand. The valence-band top and the gap of 4.20 eV are HSE06's by our DFT code for the crystal's own cell, whose atoms were relaxed likewise, but on a k-mesh and with its symmetry kept. That widened the gap by 0.03 eV.", "At each structure's end our DFT code searched for a lower electronic state, with the net spin free. The atoms were held in that search, so it can miss a state that is lower only once they have moved. For the states that count it found none more than 0.03 eV lower.", "With r²SCAN, VASP also relaxed the states that are stable or nearly so in a larger supercell, of 96 atoms whose images lie 12.4 Å apart, and corrected them likewise. That changed their energies by +0.22 eV at 0, −0.10 eV at −1 and −0.18 eV at −2. HSE06 wasn't run in that cell, and its energies at those charges are given the same changes. A still larger cell might move a level by up to as much again, either way. Any other charge takes the change of the nearest one that was repeated without a trapped carrier. Where its own hole is spread and not trapped, that state takes the change of the one without it.", "As the Fermi level rises through the gap, the defect's charge goes from 0 to −2. (0/−2) lies 1.30 eV above the valence-band top and 2.89 eV below the conduction-band bottom. It takes more than one electron at once (negative U), and there the charge −1 lies 0.35 eV higher. No positive state was found to be stable in the gap.", "Counting from the valence-band top, the study from r²SCAN's energies, in HSE06's gap of 4.17 eV on r²SCAN's structure, has (0/−2) at 1.37 eV.", "At a charge of −2, it has 8 O at 2.54 to 2.90 Å, where Te had 6 O at 1.87 to 2.95 Å, and lies 0.6 Å off the site.", "The defect's own relaxation in HSE06 gained 0.07 eV at 0, 0.02 eV at −1 and 0.03 eV at −2.", "The following capture's numbers are only for information, and aren't settled, since one of its two states isn't counted as stable. At a charge of 0 the defect can capture an electron from the conduction-band bottom, which frees 2.55 eV. The atoms then move, by 5.4 amu^½ Å in mass-weighted distance, and give 1.59 eV to phonons, so the emission peaks at 0.96 eV. Of that relaxation, 0.26 eV is the correction for the cell's size, mostly for the ions' polarisation beyond it. The motion and its forces are only those within the cell. By the forces that set off that motion, the phonons' mean energy is 59 meV, and so the Huang–Rhys factor is 27. That makes the band 0.72 eV wide at half its height in the cold, and 0.80 eV at 300 K. The two states' parabolas cross 0.14 eV up, which is the classical barrier to capture without light. Any error in HSE06's gap passes into these energies. This capture is at the level (0/−1), 1.65 eV above the valence-band top and 2.55 eV below the conduction-band bottom. That isn't among the levels above, since the state at a charge of −1 misses being stable by 0.35 eV where it comes nearest. In that state, with one unpaired electron and 74% of the atoms' spin on two O and one Te, it has 8 O at 2.52 to 2.96 Å, where Te had 5 O at 1.87 to 2.95 Å, and lies 0.6 Å off the site, and one O atom has moved 0.8 Å away from the defect's site.", "HSE06 often makes so wide a gap too narrow, by a few tenths of an eV or, in the widest, by over 2 eV, so levels may lie further from one edge or both than is given, and one just inside the true gap may be missed."], "on DD-RSH-CAM": ["Our DFT code then relaxed the perfect cell and four of the defect's structures in DD-RSH-CAM, on the same lattice. The perfect cell's atoms moved by up to 0.05 Å, which gained 0.74 eV, and the defect's structures were given the same moves beforehand. The valence-band top and the gap of 4.97 eV are DD-RSH-CAM's by our DFT code for the crystal's own cell, whose atoms were relaxed likewise, but on a k-mesh and with its symmetry kept. That widened the gap by 0.08 eV. DD-RSH-CAM's share of exact exchange falls from 100% at short range to 20% at long range, which is the inverse of the crystal's electronic permittivity, and is half way between at 0.4 Å.", "At each structure's end our DFT code searched for a lower electronic state, with the net spin free. The atoms were held in that search, so it can miss a state that is lower only once they have moved. For the states that count it found none more than 0.03 eV lower.", "With r²SCAN, VASP also relaxed the states that are stable or nearly so in a larger supercell, of 96 atoms whose images lie 12.4 Å apart, and corrected them likewise. That changed their energies by +0.22 eV at 0, −0.10 eV at −1 and −0.18 eV at −2. DD-RSH-CAM wasn't run in that cell, and its energies at those charges are given the same changes. A still larger cell might move a level by up to as much again, either way. Any other charge takes the change of the nearest one that was repeated without a trapped carrier. Where its own hole is spread and not trapped, that state takes the change of the one without it.", "As the Fermi level rises through the gap, the defect's charge goes from 0 to −2. (0/−2) lies 1.78 eV above the valence-band top and 3.19 eV below the conduction-band bottom. It takes more than one electron at once (negative U), and there the charge −1 lies 0.43 eV higher. No positive state was found to be stable in the gap.", "Counting from the valence-band top, the study from r²SCAN's energies, in HSE06's gap of 4.2 eV, has (0/−2) at 1.37 eV. That puts (0/−2) 2.79 eV below HSE06's conduction-band bottom.", "At a charge of −2, it has 8 O at 2.52 to 2.90 Å, where Te had 4 O at 1.85 to 2.10 Å, and lies 0.7 Å off the site.", "The defect's own relaxation in DD-RSH-CAM gained 0.30 eV at 0, 0.08 eV at −1 and 0.07 eV at −2.", "The following capture's numbers are only for information, and aren't settled, since one of its two states isn't counted as stable. At a charge of 0 the defect can capture an electron from the conduction-band bottom, which frees 2.76 eV. The atoms then move, by 5.9 amu^½ Å in mass-weighted distance, and give 1.71 eV to phonons, so the emission peaks at 1.05 eV. Of that relaxation, 0.26 eV is the correction for the cell's size, mostly for the ions' polarisation beyond it. The motion and its forces are only those within the cell. By the forces that set off that motion, the phonons' mean energy is 57 meV, and so the Huang–Rhys factor is 30. That makes the band 0.73 eV wide at half its height in the cold, and 0.82 eV at 300 K. The two states' parabolas cross 0.16 eV up, which is the classical barrier to capture without light. Any error in DD-RSH-CAM's gap passes into these energies. This capture is at the level (0/−1), 2.21 eV above the valence-band top and 2.76 eV below the conduction-band bottom. That isn't among the levels above, since the state at a charge of −1 misses being stable by 0.43 eV where it comes nearest. In that state, with one unpaired electron and 79% of the atoms' spin on two O and one Te, it has 8 O at 2.52 to 2.96 Å, where Te had 4 O at 1.85 to 2.10 Å, and lies 0.6 Å off the site, and one O atom has moved 0.8 Å away from the defect's site.", "In our tests on oxides of Zn, Cd or main-group metals, DD-RSH-CAM's gap was usually wider than the measured one, in nine of them by 0.7 eV on average. So this gap may be too wide, and levels may lie nearer one edge or both than is given."]}, "run_times": ["HSE06 single point, with a search for lower states, in our DFT code, 2 runs (48 atoms): 151 to 383 s each on 8 vCPUs (AMD EPYC, Intel Xeon).", "HSE06 relaxation, with a search for lower states, in our DFT code, 5 runs (48 atoms): 140 to 491 s each on 8 vCPUs (AMD EPYC, Intel Xeon).", "HSE06 band edges of the host in our DFT code (12 atoms): 13 s on 16 vCPUs (AMD EPYC).", "HSE06 relaxation of the host's own cell in our DFT code (12 atoms): 64 s on 8 vCPUs (Intel Xeon).", "HSE06 band edges of the host in our DFT code (12 atoms): 73 s on 8 vCPUs (Intel Xeon).", "DD-RSH-CAM single point, with a search for lower states, in our DFT code, 2 runs (48 atoms): 201 to 532 s each on 8 vCPUs (AMD EPYC, Intel Xeon).", "DD-RSH-CAM relaxation, with a search for lower states, in our DFT code, 6 runs (48 atoms): 189 to 2,139 s each on 8 vCPUs (AMD EPYC, Intel Xeon).", "DD-RSH-CAM band edges of the host in our DFT code (12 atoms): 32 s on 16 vCPUs (AMD EPYC).", "DD-RSH-CAM relaxation of the host's own cell in our DFT code (12 atoms): 380 s on 8 vCPUs (Intel Xeon).", "DD-RSH-CAM band edges of the host in our DFT code (12 atoms): 66 s on 8 vCPUs (AMD EPYC).", "HSE06 single point of a reference in our DFT code, 2 runs (1 to 3 atoms): 19 to 43 s each on 8 vCPUs (AMD EPYC).", "r²SCAN single point, with a search for lower states, in our DFT code, 3 runs (48 atoms): 27 to 72 s each on 8 vCPUs (AMD EPYC, Intel Xeon).", "r²SCAN single point of a reference in our DFT code, 2 runs (1 to 3 atoms): 2 to 10 s each on 8 vCPUs (AMD EPYC).", "G₀W₀ of the host in our DFT code (12 atoms): 9 s on 16 vCPUs (AMD EPYC).", "G₀W₀ of a doped supercell in our DFT code, 2 runs (48 atoms): 31 to 82 s each on 16 vCPUs (AMD EPYC)."]}